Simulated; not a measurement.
{"formula": "Fr2RhO3", "space_group": "Cmcm", "property": "band gap", "method": {"name": "HSE06, without phonons or spin–orbit coupling", "program": "dft", "known_error": "In our one test on a magnet of a 4d or 5d metal HSE06's gap was about 2 eV wider than the measured one, and in 44 magnetic insulators of 3d metals it missed by 0.7 eV on average."}, "notes": ["HSE06's band edges were sought on its k-mesh, at points where the ground state's bands lie at or near their edges, and where its own levels pointed to a narrower gap. So a place that symmetry doesn't fix is usually taken from those bands, and is only rough.", "Spin–orbit coupling, which is left out, may change this gap.", "An atomic sphere holds only a third to three quarters of a 4d or 5d ion's spin.", "Coordinates of k are in the reciprocal axes of the conventional cell.", "The remaining notes are on the crystal's structure and ground state.", "Nearly all the compounds of Fr from which the hull is built are copies of like elements' compounds, so a missing competing phase is likelier than usual.", "The magnetic orders were compared without spin–orbit coupling, which is strong on Rh, and can change which is lowest.", "r²SCAN+rVV10 can choose the wrong magnetic order, or give one to a crystal that really has none."], "caution": "The crystal's structure or ground state is in some doubt; see the notes after the results.", "values": {"band_gap_eV": 2.02, "gap_type": "indirect", "valence_top_at": "Γ", "conduction_bottom_at": "near k = (0.48, 0, 0.5)", "least_direct_gap_eV": 2.07, "least_direct_gap_at": "Γ", "band_gap_with_spin_orbit_eV": null, "sizes_of_the_largest_moments_within_atomic_spheres_μB": {"Rh": 0.44, "O": 0.2}}, "structure": {"cell": {"a": 6.753, "b": 12.026, "c": 8.282}, "sites": [["Fr", "4a", 0, 0, 0], ["Fr", "4c", 0, 0.3284, 0.25], ["Rh", "4c", 0, 0.6672, 0.25], ["O", "4c", 0, 0.8176, 0.25], ["O", "8g", 0.2366, 0.6059, 0.25]], "relaxed_in": "r²SCAN+rVV10", "starting_structure": "a guess, made by putting other elements into another crystal's structure, with its cell estimated from like compounds, by learned potentials and a fit to DFT's volumes"}, "ground_state": {"method": "r²SCAN+rVV10", "program": "dft", "energy_above_hull_meV_per_atom": 70, "band_gap_eV": 0.61, "band_gap_with_spin_orbit_eV": 0.6, "magnetic_order": "antiferromagnetic", "kind_of_order_is_decided_in_this_method": false}, "notes_on_the_results": {"notes": ["HSE06 with spin–orbit coupling isn't set up here for magnets. The change that the coupling makes in r²SCAN+rVV10 would leave a gap of 2.01 eV, but what it does to this partly filled shell there needn't hold in HSE06.", "The remaining notes are on the crystal's structure and ground state.", "The crystal's relaxation began in space group P6_3/mmc with 12 atoms in the primitive cell, and didn't keep that symmetry.", "Against the structure on which the magnetic orders were first compared, the lowest one's relaxation strains the crystal by up to 1.8% and shifts atoms by up to 0.19 Å."]}, "run_times": {"this_property": ["HSE06 single point with band energies (12 atoms, 3×3×3 k-mesh, bands at 6 k-points, spin-polarised): 42 s on 32 vCPUs (Intel Xeon)."]}}